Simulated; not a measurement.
{"formula": "Cu2InAlSe4", "space_group": "I-42m", "property": "electronic permittivity and Born charges", "method": {"name": "HSE06 perturbation theory, with the ions held, on the structure from r²SCAN", "program": "dft", "known_error": "In our tests of HSE06 on 19 crystals without moments, the electronic permittivity was typically 2% from the measured one, and at worst 35% too low."}, "notes": ["The structure's stability wasn't tested in HSE06.", "The remaining notes are on the crystal's structure and ground state.", "r²SCAN puts Cu's and Ag's filled d levels too high, so such a compound's gap is typically 0.6 to 1.1 eV too narrow, and can close."], "caution": "Some of these results are doubtful; see the notes after them.", "structure": {"cell": {"a": 5.694, "c": 11.354}, "sites": [["Cu", "4d", 0, 0.5, 0.25], ["In", "2a", 0, 0, 0], ["Al", "2b", 0, 0, 0.5], ["Se", "8i", 0.2341, 0.2341, 0.3673]], "relaxed_in": "r²SCAN", "starting_structure": "a calculated one from the Alexandria database"}, "values": {"electronic_permittivity": null, "refractive_index": null, "principal_refractive_indices": null, "birefringence": null, "reflectance_below_the_gap": null, "electronic_polarisability_Å3_per_formula_unit": null, "electronic_permittivity_tensor": null, "born_charges_e": null}, "ground_state": {"method": "r²SCAN", "program": "dft", "energy_above_hull_meV_per_atom": 5, "magnetic_order": "none"}, "notes_on_the_results": {"notes": ["The numbers that follow are only as calculated, and are too unsure to count as results. The response to a field didn't converge with the k-points of our usual mesh, and no finer one was run.", "Electronic permittivity ε∞, with the ions held: 6.87 in the plane of a and b and 6.97 along c, with a mean of 6.90. Well below the gap and above the vibrations, the mean gives a refractive index of 2.627, and the birefringence is 0.020, with the higher index for a field along c.", "Born charges in e, as means over directions: Cu +0.93, In +2.90 (principal values +2.58, +3.06 and +3.06), Al +2.49 (principal values +2.17, +2.65 and +2.65), Se −1.81 (principal values −2.51, −1.65 and −1.27).", "Where the gap without exact exchange is narrow or closed, as it is here, HSE06's electronic permittivity can be far off."]}, "run_times": {"this_property": ["HSE06 single point (8 atoms, 75 k-points): 28 s on 16 vCPUs (AMD EPYC).", "HSE06 DFPT permittivity and Born charges with their ground state (8 atoms, 75 k-points): 12 min on 32 vCPUs (AMD EPYC).", "Together these used 6.5 vCPU-hours."]}}